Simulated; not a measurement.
{"formula": "Y2NiRhAl", "space_group": "Imm2", "property": "Bader charges", "method": {"name": "r²SCAN, with Bader's analysis of the density", "program": "our DFT code", "known_error": "In our tests on over 100 crystals, our DFT code's and VASP's mean charges of an element differed by 0.01 e in the median, and by about 0.3 e at most, in perchlorates, where our DFT code's match a calculation with all the electrons."}, "notes": ["A Bader charge is not an oxidation state: in a salt it's usually smaller, and in an alloy it also counts how the atoms share the space.", "Our own script averages the atoms' charges, and gives any maximum of the density on a bond between two like atoms of a non-metal or metalloid to those atoms.", "Electrons between the atoms, as in an electride, count as an atom's unless the density has a maximum there."], "values": {"mean_charges_e": {"Y": 1.57, "Ni": -1.62, "Rh": -2.22, "Al": 0.7}, "mean_basin_volumes_Å3": {"Y": 16.0, "Ni": 22.2, "Rh": 27.8, "Al": 14.9}}, "structure": {"cell": {"a": 4.147, "b": 8.405, "c": 5.562}, "sites": [["Y", "4d", 0, 0.2985, 0], ["Ni", "2a", 0, 0, 0.2515], ["Rh", "2a", 0, 0, 0.7286], ["Al", "2b", 0, 0.5, 0.5045]], "relaxed_in": "r²SCAN", "starting_structure": "a calculated one from the Open Quantum Materials Database"}, "ground_state": {"method": "r²SCAN", "program": "our DFT code", "energy_above_hull_meV_per_atom": 5, "magnetic_order": "none"}, "run_times": {"this_property": ["Our DFT code, r²SCAN single point with Bader charges (5 atoms, 864 k-points): 30 s on 4 vCPUs (AMD EPYC)."]}}